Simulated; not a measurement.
{"formula": "Hf3VRh2", "space_group": "P4/mmm", "property": "relaxed structure and formation energy", "method": {"name": "r²SCAN", "program": "dft", "known_error": "On magnetic metals in our tests, it missed measured formation enthalpies by 0.08 eV per atom and volumes by 2% on average. Its competing phases and elements may have used any of our builds. Put on one zero, their energies agreed within 0.13 meV per atom in nine of ten, but about one magnetic run in fifty ended in another state."}, "notes": ["A learned potential took the relaxation's first steps, and DFT finished it. No distortion of lower symmetry was looked for, except any that an order of spins or orbitals brings, so the crystal may be unstable against one.", "The values with spin–orbit coupling rest on a further run, with no atom moved and the spins started along c. All the others leave it out.", "The hull is built from a list of measured and predicted phases of these elements, in the same method. Most of those were relaxed by a learned potential and then loosely by DFT, which in a few left the potential's cell as it was.", "In our tests the cohesive energies of 22 transition metals missed by 0.4 eV per atom on average, and a compound carries its elements' errors in proportion.", "The states at the Fermi level are averaged over about 0.1 eV.", "A label such as Hf1 counts that element's sites, in the structure's order.", "The formation energy is relative to hcp Hf, bcc V and fcc Rh.", "Our list of phases has no other structure of this formula, so none was compared.", "A non-collinear magnetic order, of which none was calculated, may be lower.", "r²SCAN can give a metal moments that are too large, or that the real one lacks, and can choose the wrong order."], "caution": "Some of these results are doubtful; see the notes after them.", "values": {"formation_energy_eV_per_atom": -0.64, "energy_above_hull_meV_per_atom": 14, "cohesive_energy_eV_per_atom": 6.41, "band_gap_eV": 0.0, "states_at_fermi_level_per_eV_per_atom": 0.68, "unenhanced_sommerfeld_coefficient_mJ_per_K2_per_mol_of_atoms": 1.6, "density_g_per_cm3": 12.52, "volume_Å3_per_atom": 17.52, "magnetic_order": "antiferromagnetic", "kind_of_order_is_decided_in_this_method": true, "net_moment_μB_per_formula_unit": 0.0, "formation_energy_with_spin_orbit_eV_per_atom": -0.648, "band_gap_with_spin_orbit_eV": 0.0, "states_at_fermi_level_with_spin_orbit_per_eV_per_atom": 0.67, "dimensions_of_bonding": 3, "is_polar": false, "nearest_neighbours_Å": {"Hf–Rh": 2.8, "Hf–V": 2.86}, "neighbours": {"Hf1": "8 Rh at 2.80 Å and 6 Hf (2 at 3.18 and 4 at 3.30 Å)", "Hf2": "4 Rh at 2.84 Å, 4 V at 2.86 Å and 6 Hf (1 at 3.18 and 5 at 3.30 Å)", "V": "8 Hf at 2.86 Å, 2 Rh at 3.28 Å and 4 V at 3.30 Å", "Rh": "8 Hf (4 at 2.80 and 4 at 2.84 Å), 5 Rh (1 at 3.10 and 4 at 3.30 Å) and 1 V at 3.28 Å"}, "lowest_mixture_of_other_formulas": [{"formula": "Hf2Rh", "space_group": "Fd-3m", "share_of_atoms": 0.333, "formation_energy_eV_per_atom": -0.639, "structure_is_from": "the Materials Project"}, {"formula": "HfRh", "space_group": "Cmcm", "share_of_atoms": 0.333, "formation_energy_eV_per_atom": -0.946, "structure_is_by_analogy": true}, {"formula": "Hf2V3Rh", "space_group": "R-3m", "share_of_atoms": 0.333, "formation_energy_eV_per_atom": -0.376, "structure_is_from": "Alexandria"}], "energy_above_that_mixture_meV_per_atom": 14}, "structure": {"cell": {"a": 3.3, "c": 9.654}, "sites": [["Hf", "1a", 0, 0, 0], ["Hf", "2g", 0, 0, 0.3289], ["V", "1d", 0.5, 0.5, 0.5], ["Rh", "2h", 0.5, 0.5, 0.1606]], "relaxed_in": "r²SCAN", "before_relaxation": {"source": "a calculated one from the Alexandria database", "space_group": "P4/mmm", "cell": {"a": 3.274, "c": 9.799}, "sites": [["Hf", "1a", 0, 0, 0], ["Hf", "2g", 0, 0, 0.3329], ["V", "1d", 0.5, 0.5, 0.5], ["Rh", "2h", 0.5, 0.5, 0.1586]]}}, "notes_on_the_results": {"notes": ["In its magnetic order, a distortion strains the crystal by up to 1.1% and shifts atoms by up to 0.02 Å, which is averaged out in the structure that is given."]}, "run_times": {"relaxation_and_ground_state": ["The learned potential PET-OMat, first guess at the structure, which DFT may not use (6 atoms): 6 s on 4 vCPUs (Intel Xeon).", "r²SCAN single point, 9 runs: from 4 s (6 atoms, 432 k-points, light settings) to 32 s (12 atoms, 200 k-points, spin-polarised, light settings) on 4 vCPUs (AMD EPYC), summing to 2.4 min.", "r²SCAN single point, 11 runs (spin-polarised): from 13 s (12 atoms, 216 k-points, light settings) to 1.8 min (24 atoms, 256 k-points) on 16 vCPUs (AMD EPYC), summing to 7.7 min.", "r²SCAN relaxation, 9 runs (spin-polarised): from 15 s (6 atoms, 384 k-points, 6 steps) to 1.8 min (24 atoms, 96 k-points, 7 steps) on 16 vCPUs (AMD EPYC), summing to 7.8 min.", "r²SCAN single point with band energies (24 atoms, 256 k-points, bands at 117 k-points, spin-polarised): 2.5 min on 16 vCPUs (AMD EPYC).", "r²SCAN single point with density of states (24 atoms, 75 k-points, 600-point k-mesh for the density of states, spin-polarised): 84 s on 16 vCPUs (AMD EPYC).", "r²SCAN+SOC single point with density of states (24 atoms, 75 k-points, 600-point k-mesh for the density of states): 5.4 min on 16 vCPUs (AMD EPYC).", "Together these used 6.8 vCPU-hours."]}}